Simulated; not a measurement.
{"material": "amorphous Fe₇₅B₂₀W₅", "nominal_atomic_percent": {"B": 20.0, "Fe": 75.0, "W": 5.0}, "how_its_cells_were_made": "The learned potential PET-OMat-S 1.0 cooled 4 melts of about 100 atoms (starting temperature 2500 to 2600 K) at 68 to 72 K/ps, with its pressure corrected to DFT's, to 45% of their starting temperature, and then to 300 K in a few ps. VASP, in r²SCAN at one k-point, with collinear spin from a ferromagnetic start, then relaxed each glass's atoms and volume at 0 K. So fast a quench leaves more disorder than a real glass has, and the composition may really crystallise or unmix.", "cell": "Number 1 of 4. One cell's values scatter about the glass's.", "atoms_in_the_cell": {"B": 20, "Fe": 75, "W": 5}, "structure": {"method": "A learned potential's quench, relaxed in r²SCAN by VASP.", "cubic_cell_side_angstrom": 10.243, "positions_angstrom": {"B": [[3.04, 10.16, 5.08], [4.22, 7.85, 7.33], [3.15, 3.11, 0.23], [8.89, 5.38, 3.92], [1.97, 10.0, 2.32], [8.33, 0.1, 0.18], [2.63, 4.95, 6.99], [6.96, 7.27, 8.75], [3.54, 7.05, 2.19], [1.36, 8.16, 9.24], [5.89, 2.93, 5.45], [8.81, 3.98, 7.47], [6.51, 7.21, 4.93], [9.13, 3.23, 1.22], [2.31, 0.61, 8.19], [6.58, 3.32, 2.56], [5.07, 9.48, 9.98], [8.76, 8.65, 4.2], [4.55, 8.5, 2.96], [9.74, 7.08, 1.37]], "Fe": [[7.77, 1.56, 1.73], [8.38, 8.42, 7.81], [0.58, 4.48, 3.61], [7.19, 3.55, 0.57], [5.71, 7.5, 1.45], [0.09, 8.46, 5.65], [6.42, 5.37, 9.48], [6.22, 0.59, 5.67], [3.97, 1.1, 9.43], [7.44, 8.82, 5.76], [1.72, 9.99, 10.12], [1.55, 5.94, 1.8], [6.08, 6.83, 6.89], [0.18, 2.35, 2.49], [0.42, 6.29, 9.86], [6.43, 1.12, 9.8], [3.03, 2.84, 7.6], [0.37, 9.95, 8.04], [7.52, 2.93, 8.56], [9.63, 8.63, 9.87], [3.88, 0.32, 6.92], [1.03, 8.33, 1.5], [1.18, 6.19, 5.64], [6.23, 1.75, 3.71], [8.55, 6.68, 5.65], [10.23, 0.36, 1.37], [4.1, 0.39, 3.2], [4.42, 4.34, 5.91], [3.97, 1.96, 5.18], [7.88, 2.46, 5.95], [5.55, 2.04, 7.42], [2.87, 7.12, 0.16], [2.32, 8.68, 6.46], [3.55, 6.58, 5.83], [8.31, 0.64, 3.88], [9.2, 0.23, 6.04], [9.49, 4.42, 5.67], [8.46, 5.94, 7.98], [8.41, 3.39, 3.4], [0.68, 4.65, 7.72], [9.27, 1.82, 9.95], [2.48, 4.75, 9.35], [7.69, 6.93, 3.27], [8.03, 0.57, 8.1], [4.74, 8.73, 5.29], [6.57, 5.29, 2.03], [4.83, 3.86, 3.65], [10.16, 7.13, 3.48], [7.99, 6.71, 0.36], [2.42, 1.49, 1.33], [9.29, 4.28, 9.57], [0.22, 9.83, 3.66], [3.32, 9.05, 8.78], [1.94, 1.26, 3.83], [2.84, 5.53, 3.75], [4.44, 5.43, 8.03], [10.13, 2.15, 4.84], [3.6, 9.16, 1.23], [1.41, 2.17, 9.3], [2.71, 3.38, 2.66], [4.99, 7.36, 9.36], [6.47, 9.06, 3.63], [10.02, 2.28, 7.43], [1.55, 0.95, 6.22], [6.83, 4.89, 4.6], [5.02, 6.57, 3.73], [5.02, 3.39, 9.31], [7.08, 8.91, 9.98], [2.43, 6.78, 8.02], [1.04, 3.78, 0.78], [9.26, 5.18, 1.85], [6.7, 4.45, 6.93], [5.9, 10.08, 1.6], [1.89, 3.55, 5.49], [0.21, 7.35, 7.67]], "W": [[8.45, 8.91, 1.96], [5.85, 9.39, 7.84], [4.93, 2.36, 1.46], [4.2, 5.05, 1.08], [2.46, 8.3, 3.79]]}}, "density": {"method": "The volume that VASP's r²SCAN gave after the learned potential's quench.", "known_error": "Against 31 measured amorphous metals it was 3% high on average, and its root-mean-square error in a change was 9%.", "g_per_cm3": 8.23}}